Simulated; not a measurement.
{"material": "amorphous Si₇₀Al₃₀ oxynitride with 31% N", "nominal_atomic_percent": {"Al": 11.53, "N": 19.08, "O": 42.48, "Si": 26.91}, "how_its_cells_were_made": "The learned potential PET-MAD-S 1.6 cooled 6 melts of about 102 atoms (starting temperature 3800 to 4400 K) at 85 to 98 K/ps, with its pressure corrected to DFT's, to 45% of their starting temperature, and then to 300 K in a few ps. VASP, in r²SCAN+rVV10 without spin, then relaxed each glass's atoms and volume at 0 K. Springs kept the hot anions from pairing. So fast a quench leaves more disorder than a real glass has, and the composition may really crystallise or unmix.", "cell": "Number 5 of 6. One cell's values scatter about the glass's.", "atoms_in_the_cell": {"Al": 11, "N": 19, "O": 42, "Si": 27}, "structure": {"method": "A learned potential's quench, last relaxed in r²SCAN+rVV10 by our DFT code.", "cubic_cell_side_angstrom": 10.525, "positions_angstrom": {"Al": [[5.76, 10.06, 9.15], [5.31, 10.14, 3.23], [6.74, 4.2, 4.86], [3.61, 6.2, 9.7], [4.95, 3.4, 10.35], [8.83, 1.0, 8.61], [0.58, 1.3, 3.73], [3.48, 5.74, 2.94], [2.43, 3.75, 1.0], [6.27, 1.31, 4.96], [6.3, 7.27, 8.06]], "N": [[5.96, 3.23, 1.36], [5.7, 3.43, 8.62], [9.83, 4.92, 9.09], [4.45, 10.03, 7.79], [10.29, 7.52, 7.74], [3.8, 6.05, 4.73], [5.5, 7.84, 6.49], [10.51, 1.88, 5.49], [6.72, 8.53, 9.39], [8.52, 4.16, 5.53], [10.52, 8.25, 2.78], [9.64, 0.27, 3.1], [5.11, 8.66, 2.32], [2.0, 0.3, 6.71], [7.5, 4.84, 3.27], [1.79, 5.3, 2.25], [5.89, 5.13, 6.13], [9.93, 10.49, 7.55], [2.96, 9.93, 1.18]], "O": [[5.7, 2.81, 4.09], [1.19, 8.02, 0.41], [8.32, 2.46, 2.27], [1.33, 2.58, 2.76], [0.31, 10.39, 0.82], [7.77, 6.43, 7.65], [4.96, 6.02, 2.08], [7.01, 0.84, 8.69], [7.2, 7.22, 1.45], [4.47, 1.13, 2.5], [0.66, 2.48, 8.0], [3.5, 2.23, 0.39], [8.03, 1.62, 4.83], [1.86, 4.2, 4.82], [3.94, 7.67, 0.01], [8.92, 8.74, 5.49], [10.23, 6.13, 1.27], [9.63, 6.48, 4.54], [1.64, 6.19, 6.42], [5.01, 6.01, 8.53], [2.64, 7.51, 2.36], [6.83, 0.44, 3.2], [9.39, 2.16, 9.75], [5.21, 0.36, 0.04], [8.59, 9.27, 0.89], [5.38, 10.3, 5.04], [3.64, 3.74, 2.61], [1.98, 10.31, 9.36], [3.37, 8.99, 5.35], [8.21, 4.52, 0.65], [3.69, 4.64, 10.5], [3.5, 4.4, 7.0], [10.12, 4.23, 3.38], [1.04, 3.5, 10.51], [2.02, 6.18, 9.01], [2.33, 8.38, 7.73], [8.3, 2.3, 7.34], [6.3, 7.09, 4.11], [0.69, 8.76, 5.5], [1.83, 0.12, 3.96], [5.91, 1.99, 6.47], [8.73, 6.92, 9.97]], "Si": [[5.05, 4.64, 7.51], [6.63, 2.24, 7.84], [1.58, 9.61, 0.25], [7.47, 3.82, 1.9], [4.94, 2.81, 2.62], [2.02, 9.84, 5.3], [2.75, 5.2, 5.75], [0.58, 1.22, 6.95], [1.18, 4.1, 3.34], [8.97, 5.04, 4.15], [3.7, 8.39, 1.43], [9.01, 2.61, 5.81], [5.33, 6.57, 5.34], [8.27, 1.17, 3.18], [9.18, 6.36, 8.34], [2.75, 9.93, 7.99], [1.03, 7.0, 1.8], [9.87, 9.62, 1.89], [7.7, 8.1, 0.17], [3.94, 0.75, 0.91], [0.0, 3.25, 9.33], [9.95, 8.96, 6.79], [4.72, 9.28, 6.25], [5.97, 7.17, 2.51], [9.98, 8.04, 4.39], [1.46, 7.02, 7.79], [9.36, 5.49, 0.14]]}}, "density": {"method": "The volume that VASP's r²SCAN+rVV10 gave after the learned potential's quench.", "known_error": "It was 4% from the measured density (root mean square) in 45 oxide glasses and dense films.", "g_per_cm3": 2.84}, "thermal_conductivity": {"method": "Calculated by the harmonic theory of Allen and Feldman, in r²SCAN+rVV10 without spin, by our plane-wave PAW DFT code. That relaxed the cell's atoms again at its volume, to 0.003 eV/Å, and found its force constants by perturbation theory, at 500 eV and Γ. They were interpolated to 4×4×4 wavevectors, with the long-ranged forces of the Born charges. A mode's diffusivity sums its couplings to the others by the heat flux, and we gave that sum's delta function a Gaussian's standard deviation of 1.6 meV, which is four spacings of the lower half of the modes. The modes have Bose–Einstein statistics, and the structure is frozen at every temperature. Anharmonicity, the long free paths of sound waves, any electrons' heat and a film's interfaces are left out.", "known_error": "It usually reads low, and it failed its check on films. For about 55 bulk oxide glasses at room temperature, it gave a median 0.8 of the measured value, and 0.65 to 1.1 for eight in ten. About a quarter of those were measured as diffusivities, which we multiplied by our own heat capacities. For 19 oxide and nitride films the median was 0.8 too, but that range was 0.5 to 1.6, and it predicted the changes between one laboratory's films no better than assuming none. In–Zn and In–Ga–Zn oxides read 0.45 to 0.75, and no oxide of Hf or Zr could be checked. Other temperatures are nearly unchecked, and the cold values can be much lower still, as Si₃N₄'s was at 100 K.", "cautions": ["Some of these results are doubtful; see the notes after them."], "at_300_k_w_per_m_k": 1.18, "along_x_y_and_z_at_300_k_w_per_m_k": [1.19, 1.18, 1.17], "by_temperature_w_per_m_k": {"100 K": 0.478, "150 K": 0.738, "200 K": 0.931, "250 K": 1.07, "300 K": 1.18, "400 K": 1.32, "500 K": 1.41, "600 K": 1.47}, "notes_on_the_results": {"cautions": ["In this cell, halving or doubling the Gaussian changes the value at 100 K by 12%."]}}, "dielectric_response": {"method": "Perturbation theory in r²SCAN+rVV10 by our DFT code, on a shifted 2×2×2 mesh, with the ions' part from the harmonic modes at Γ. One soft mode can dominate that part in a cell.", "known_error": "These weren't themselves checked against measurements. In 356 oxide cells both constants were a median 2% above those of a method in VASP, whose static constant erred by about 25% against measured oxides. That one was 1.6 to 1.8 times too high for five of nine films with much La or Zr, and only 0.4 to 0.6 of the four highest measured constants, those of Nb₂O₅, SrTa₂O₆, LaLuO₃ and a bismuth borate.", "electronic_dielectric_constant": 2.95, "static_dielectric_constant": 6.42, "mean_born_charges_e": {"Al": 2.78, "N": -2.12, "O": -1.83, "Si": 3.22}}, "run_times": ["r²SCAN+rVV10 relaxation, perturbation theory with a field and Allen–Feldman sums in our DFT code (99 atoms): 359 s on 16 vCPUs (AMD EPYC)."]}